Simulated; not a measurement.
{"material": "BeO with Zn on 33.3% of the cation sites, stress-free", "series": ["BeO with n Zn on cation sites, in a cell of 48 formula units, stress-free: the number n changes"], "method": "Plane-wave PAW DFT in our DFT code, with static nuclei, in a neutral periodic cell of 48 formula units, Be32Zn16O48. Structures were searched with the learned potential PET-MAD, which also proposed the steps, and relaxed on r²SCAN+rVV10's forces at the k-point (¼, ¼, ¼). Values in r²SCAN, PBEsol and LDA are each relaxed again in that functional, on its own lattice, and HSE06's are single points on the r²SCAN+rVV10 structures. Energies, gaps and charges are taken on four k-points that include Γ, after a search for lower electronic states, which also tries spin in the main method, and in the others if the gap is narrow. A gap is between the last filled and the first empty level there, a defect's included. The smooth cutoff is centred at 570 eV, or 510 eV in HSE06. The cell's size and c/a are free, and it keeps its hexagonal shape. The cations are in one fixed quasi-random arrangement. Coordinations are Hoppe's effective ones, with their weighted bond lengths. The dopants' and vacancies' sites aren't searched again in the reversed state, so it can differ in energy. Uniform reversal is a climbing elastic band on which the columns of atoms along c are held in step. The atoms are otherwise free. A barrier is its top over the starting state. That top wasn't tested for a second unstable direction, so a lower way may lie beside it. The polarisation is half the charge that a reversal moves along c, by Berry phases. Those phases, and the images' and the reversed state's energies, are at (¼, ¼, ¼). The steepest slope is the field along c at which the band's own path would run downhill throughout. Nothing is relaxed in a field, so it only estimates the intrinsic coercive field. Real films switch by nuclei and moving walls, at lower fields. The free path holds no atoms, and its barrier depends on the cell's size. It was searched with PET-MAD, on which its way between the saddles rests. The other methods have only the saddle that is highest in the main one.", "known_errors": ["The checks against measurements give mean differences, for r²SCAN+rVV10 unless another method is named. Our marks were set beforehand. A value's is in brackets, and changes between compositions or stresses have to be within 50% of their size, with 80% going the right way.", "The polarisation, against the remanent one of AlScN, AlBN, AlYN, AlGdN, GaScN and ZnMgO films: 7% off on 15 values (mark 10%); the changes are 37% off; 6 of 6 go the right way. This met our marks.", "The steepest slope of a uniform reversal's energy against its polarisation, in stress-free cells, against alloy films' coercive fields: 4.0 times as large on 9 values (mark 50%). This missed our marks. In clamped AlScN it's 6 times. Films switch by nuclei and moving walls.", "That slope's relative changes, against those of coercive fields: the changes are 39% off; 12 of 14 go the right way. This met our marks.", "Barriers have no measured values. Other dopants weren't checked, nor the effects of vacancies.", "VASP's r²SCAN+rVV10 differs by 1% on 6 barriers (of 228 meV per formula unit on average).", "In undoped crystals, on 24 barriers (of 409 meV per formula unit on average), the differences from the RPA are 3% for r²SCAN+rVV10, 4% for r²SCAN, 8% for PBEsol, 4% for LDA and 2% for HSE06.", "The free path is searched twice, the second time harder, and the lower sound one is kept. ", "Our DFT code warns that the Berry phases' mesh is coarse, but 2×2×4 k-points changed 7 polarisations by 0.2% at most.", "Another quasi-random arrangement of the dopants changed 12 uniform barriers by 4% on average, and 19 meV per formula unit at most."], "starting_state": {"r²SCAN+rVV10": {"a_A": 2.867, "c_A": 4.649, "c_over_a": 1.621, "mean_u": 0.3778, "least_and_most_buckling_of_a_column_A": [0.37, 0.71], "volume_per_cation_site_A3": 16.54, "by_element": {"Be": {"coordination": 3.9, "bond_A": 1.67, "bader_charge_e": 1.76}, "Zn": {"coordination": 4.0, "bond_A": 1.931, "bader_charge_e": 1.28}, "O": {"coordination": 3.4, "bond_A": 1.707, "bader_charge_e": -1.6}}}, "gap_eV": {"r²SCAN+rVV10": 3.95, "HSE06": 5.28}}, "uniform_reversal": {"by the layered hexagonal structure": {"motion": "Each buckled layer flattens, and buckles the other way.", "barrier_meV_per_formula_unit": {"r²SCAN+rVV10": 259.9, "r²SCAN": 244.1, "PBEsol": 255.3, "LDA": 280.9, "HSE06": 236.5}, "polarisation_uC_per_cm2": {"r²SCAN+rVV10": 108.9, "r²SCAN": 108.3, "PBEsol": 108.8, "LDA": 111.5}, "steepest_slope_as_a_field_there_and_back_MV_per_cm": {"r²SCAN+rVV10": [36.9, 37.0], "r²SCAN": [36.7, 37.9], "PBEsol": [36.3, 37.0], "LDA": [39.8, 40.3]}, "reversed_state's_energy_meV_per_formula_unit": {"r²SCAN+rVV10": 1.2, "r²SCAN": 1.3, "PBEsol": 0.9, "LDA": 0.9}, "r²SCAN+rVV10": {"anions'_mean_travel_against_the_cations_A": 1.136, "effective_charge_of_an_anion_over_that_travel_e": -1.98, "images": {"charge_switched_uC_per_cm2": [0.0, 3.4, 14.6, 32.0, 54.3, 80.7, 110.0, 140.6, 167.5, 189.0, 205.6, 215.0, 217.8], "energy_meV_per_formula_unit": [0.0, 6.5, 42.0, 108.0, 180.4, 237.3, 260.0, 234.8, 173.6, 102.4, 39.6, 7.9, 1.2], "largest_force_left_eV_per_A": 0.06}}, "top": {"r²SCAN+rVV10": {"a_A": 2.9, "c_A": 4.927, "c_over_a": 1.699, "mean_u": 0.5011, "least_and_most_buckling_of_a_column_A": [-0.02, 0.02], "volume_per_cation_site_A3": 17.94, "by_element": {"Be": {"coordination": 3.0, "bond_A": 1.593, "bader_charge_e": 1.76}, "Zn": {"coordination": 3.5, "bond_A": 1.908, "bader_charge_e": 1.3}, "O": {"coordination": 2.5, "bond_A": 1.622, "bader_charge_e": -1.61}}}, "gap_eV": {"r²SCAN+rVV10": 3.4, "HSE06": 4.74}}}}, "lowest_free_path_found": {"search": "PET-MAD relaxed 10 paths, towards 1 reversed state. The one that was kept, by its r²SCAN+rVV10 top, began as the route by the layered hexagonal structure, taken by single columns. It has 17 high summits in PET-MAD, of which r²SCAN+rVV10 refined 1.", "barrier_meV_per_formula_unit": {"r²SCAN+rVV10": 42.2, "r²SCAN": 38.1, "PBEsol": 40.5, "LDA": 46.3, "HSE06": 32.5}, "r²SCAN+rVV10": {"barrier_eV_per_cell": 2.03, "barrier_over_the_lowest_uniform_one": 0.16, "columns_at_the_top": {"under a fifth of the way": 16, "on their way": 1, "over four fifths of the way": 7}}, "top": {"r²SCAN+rVV10": {"a_A": 2.871, "c_A": 4.726, "c_over_a": 1.646, "mean_u": 0.4537, "least_and_most_buckling_of_a_column_A": [-0.67, 0.75], "volume_per_cation_site_A3": 16.87, "by_element": {"Be": {"coordination": 3.9, "bond_A": 1.66, "bader_charge_e": 1.76}, "Zn": {"coordination": 4.0, "bond_A": 1.935, "bader_charge_e": 1.29}, "O": {"coordination": 3.3, "bond_A": 1.698, "bader_charge_e": -1.6}}}, "gap_eV": {"r²SCAN+rVV10": 3.58, "HSE06": 4.93}}}, "changes": {"from": "BeO, stress-free", "the barrier to uniform reversal by the layered hexagonal structure, in meV per formula unit": {"r²SCAN+rVV10": -42.9, "r²SCAN": -28.9, "PBEsol": -42.2, "HSE06": -50.2, "methods_agree_on_the_sign": "yes among these, but there is no value in LDA", "note": "The other case's record lists a doubt on this."}, "the barrier on the lowest free path found, in meV per formula unit": {"r²SCAN+rVV10": -20.1, "r²SCAN": -20.8, "PBEsol": -19.7, "LDA": -19.9, "HSE06": -24.1, "methods_agree_on_the_sign": "yes"}, "the polarisation that reverses by the layered hexagonal structure, in μC/cm²": {"r²SCAN+rVV10": -15.5, "r²SCAN": -15.7, "PBEsol": -15.0, "LDA": -15.0, "methods_agree_on_the_sign": "yes"}}, "r²SCAN+rVV10_structure_at_the_top_by_the_layered_hexagonal_structure": {"cell_A": [[8.699, 0.0, 0.0], [0.0, 10.044, 0.0], [0.0, 0.0, 9.854]], "fractional_positions": {"Be": "0.0038 0.0306 0.9877; 0.1633 0.2538 0.9703; 0.9962 0.1560 0.2610; 0.9861 0.0009 0.4517; 0.1540 0.2533 0.4717; 0.9890 0.1696 0.6850; 0.1465 0.4140 0.7095; 0.9968 0.6908 0.1943; 0.1539 0.9260 0.2588; 0.9785 0.4945 0.4671; 0.9926 0.6701 0.7360; 0.1571 0.9187 0.6971; 0.3333 0.1613 0.2291; 0.4962 0.3957 0.2299; 0.5114 0.2498 0.4954; 0.3378 0.4990 0.9684; 0.5019 0.7305 0.9647; 0.5055 0.9305 0.2459; 0.5189 0.7487 0.4697; 0.5108 0.9045 0.6814; 0.8369 0.2511 0.9874; 0.6624 0.1572 0.2465; 0.6804 0.9960 0.5018; 0.8265 0.2472 0.4536; 0.6847 0.1652 0.7004; 0.8401 0.4168 0.7161; 0.6594 0.4979 0.9796; 0.8279 0.9279 0.2297; 0.6740 0.4963 0.4601; 0.8277 0.7437 0.4702; 0.6883 0.6711 0.7159; 0.8500 0.9185 0.6973", "Zn": "0.1530 0.4067 0.2234; 0.9992 0.4876 0.9602; 0.1746 0.7722 0.9726; 0.1503 0.7423 0.4662; 0.3464 0.9956 0.9764; 0.5060 0.2551 0.9536; 0.3428 0.0090 0.4667; 0.3210 0.1624 0.7130; 0.5128 0.4236 0.7146; 0.3319 0.6665 0.2309; 0.3323 0.4860 0.4717; 0.3343 0.6736 0.7087; 0.6668 0.9981 0.9273; 0.8353 0.4111 0.2195; 0.8222 0.7671 0.9616; 0.6689 0.6679 0.2207", "O": "0.9861 0.0021 0.2483; 0.1648 0.2186 0.2409; 0.9915 0.1656 0.4651; 0.1285 0.4091 0.4540; 0.0055 0.0080 0.6930; 0.1332 0.2600 0.7032; 0.0013 0.1884 0.9816; 0.1942 0.4068 0.9836; 0.9964 0.5366 0.2009; 0.1474 0.7676 0.2284; 0.9671 0.6476 0.4898; 0.1462 0.9303 0.4422; 0.9968 0.4992 0.7300; 0.1402 0.7636 0.7110; 0.0028 0.6696 0.9443; 0.1473 0.9487 0.0150; 0.3409 0.0051 0.2452; 0.4964 0.2380 0.2260; 0.3329 0.2003 0.4936; 0.5323 0.4049 0.4918; 0.3331 0.9678 0.6986; 0.5273 0.2314 0.7204; 0.3124 0.1759 0.9496; 0.4985 0.4400 0.9490; 0.3503 0.4803 0.2458; 0.4984 0.7817 0.2325; 0.3571 0.6793 0.4733; 0.5293 0.9074 0.4899; 0.3039 0.4844 0.6956; 0.5345 0.7489 0.7033; 0.3452 0.6546 0.9673; 0.5034 0.8808 0.9383; 0.6653 0.0013 0.2329; 0.8306 0.2248 0.2461; 0.6658 0.1590 0.4702; 0.8277 0.4109 0.4527; 0.6816 0.0010 0.6967; 0.8333 0.2548 0.6958; 0.6906 0.1727 0.9768; 0.8061 0.4053 0.9838; 0.6379 0.4826 0.2232; 0.8480 0.7745 0.2090; 0.6717 0.6605 0.4536; 0.8355 0.9081 0.4805; 0.7026 0.5163 0.7166; 0.8373 0.7591 0.7249; 0.6532 0.6528 0.9840; 0.8683 0.9454 0.9484"}}, "run_times": ["one route's r²SCAN+rVV10 relaxations and elastic bands in our DFT code, with starts and steps from PET-MAD (96 atoms): 732 s on 8 vCPUs (AMD EPYC 9755).", "a search for paths with PET-MAD, and its r²SCAN+rVV10 saddles in our DFT code, 2 runs (96 atoms): 1,882 to 4,389 s each on 16 vCPUs (Intel Xeon 6975P-C).", "r²SCAN+rVV10 single points in our DFT code, with a search for lower electronic states and Bader charges (96 atoms): 336 s on 8 vCPUs (AMD EPYC 9755).", "the phases, bands and saddle relaxed again in r²SCAN, in our DFT code, with steps from PET-MAD (96 atoms): 505 s on 8 vCPUs (AMD EPYC 9755).", "r²SCAN single points in our DFT code, with a search for lower electronic states (96 atoms): 74 s on 8 vCPUs (AMD EPYC 9755).", "the phases, bands and saddle relaxed again in PBEsol, in our DFT code, with steps from PET-MAD (96 atoms): 372 s on 8 vCPUs (AMD EPYC 9755).", "PBEsol single points in our DFT code, with a search for lower electronic states (96 atoms): 72 s on 8 vCPUs (AMD EPYC 9755).", "the phases, bands and saddle relaxed again in LDA, in our DFT code, with steps from PET-MAD (96 atoms): 495 s on 8 vCPUs (AMD EPYC 9755).", "LDA single points in our DFT code, with a search for lower electronic states (96 atoms): 43 s on 8 vCPUs (AMD EPYC 9755).", "HSE06 single points in our DFT code, with a search for lower electronic states (96 atoms): 24 s on one H100.", "r²SCAN+rVV10 single points in our DFT code, with a search for lower electronic states and Berry phases (96 atoms): 101 s on 8 vCPUs (AMD EPYC 9755).", "r²SCAN single points in our DFT code, with a search for lower electronic states and Berry phases (96 atoms): 100 s on 8 vCPUs (AMD EPYC 9755).", "PBEsol single points in our DFT code, with a search for lower electronic states and Berry phases (96 atoms): 84 s on 8 vCPUs (AMD EPYC 9755).", "LDA single points in our DFT code, with a search for lower electronic states and Berry phases (96 atoms): 93 s on 8 vCPUs (AMD EPYC 9755)."]}